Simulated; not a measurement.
{"defect": "interstitial O", "place": "3.9 Å inside the electrode from interface 2", "stack": "monoclinic HfO₂(001) between TaC(001) electrodes", "series": ["Interstitial O, in a stack of monoclinic HfO₂(001) between TaC(001) electrodes, by its depth", "Interstitial O inside the electrode, for monoclinic HfO₂ between electrodes, by the electrode"], "model": "The clean cell has 310 atoms and an area of 132 Å², with sides of 11.5 and 11.6 Å. It repeats the electrode and the oxide with no vacuum, so it's a shorted capacitor with two interfaces, whose outer planes of metal are 19.3 Å apart. The electrode is 5 atomic planes of rock-salt TaC(001). It's strained by +1.8% and +0.5% in the plane, to fit the oxide, which has r²SCAN's lattice. The oxide has its exact formula, with no further oxygen for the electrode. From interface 1 to 2, its planes of 10 cations have 13, 17, 20, 20, 20, 18 and 12 O atoms before, between and after them. The electrode has drawn O outwards, so that the oxide's outer layers are rebuilt and have O vacancies of their own. The learned potential PET-MAD annealed its faces from 2200 K, with springs that kept the electrode whole and the layers from mixing. r²SCAN took the lowest of 2 such stacks, tried 14 local disturbances on it (none of the last round lowered it by over 0.06 eV), and relaxed its atoms and period. It is one model, and a real interface has many structures. ", "method": "Plane-wave PAW DFT, with waves that fade out about a cutoff of 510 eV and end at 561, a shifted 2×2×1 k-mesh and 0.2 eV of Gaussian smearing, extrapolated to none. The meta-GGA r²SCAN relaxed all the atoms. The screened hybrid HSE06, the meta-GGA LAK and the GGA PBEsol are single points on its structures. Each functional's last run had a search for lower electronic states, and a free spin unless a note says otherwise. A hybrid gives the oxide the widest gap of these, and is the least suited to the metal. The learned potential PET-MAD tried it in 14 voids of this region, and relaxed 25 more starts around the best. r²SCAN relaxed 4 of the resulting forms. Before r²SCAN's lowest form was chosen, another learned potential relaxed 64 distortions of the best so far, and r²SCAN relaxed 3 of the new forms that it gave. The lattice is the clean stack's. Every formation energy includes r²SCAN's step to a 4×4×1 mesh, which is +0.03 eV. The oxide's band edges are its bulk's in the same functional, lined up by the potential at its inner atoms. The cell is neutral, so any charge on the defect comes from the electrodes, whose Fermi level sets it. Every value is for this cell's 7.5 × 10¹³ defects per cm², with no correction to a lone defect. Inside the oxide that density favours smaller charges, lowers a positive defect's levels and raises a negative one's. No value has vibrations or temperature.", "known_errors": "Against 10 measured barriers for electrons, in stacks with stoichiometric interfaces, HSE06 was 1.34 eV off on average (42% of their size), mostly too low. That failed our check, as it did no better between like cases than predicting no change. Against 8 measured barriers for electrons, in stacks with oxidised interfaces, HSE06 was 0.80 eV off on average (25% of their size), mostly too low. That failed our check, as it did no better between like cases than predicting no change. A defect's shift of the barrier had the measured sign in 9 of 9 cases in HSE06, as a median over sites, though 7 of those medians were under 0.1 eV. No formation energy or size of a shift was checked. Where this model's barriers differ from a real gate's, a defect inside the oxide can take another charge there, and its energy differs by about its charge times that. In r²SCAN, doubling the cell's area (at one k-point) lowered the formation energies of charged defects inside the oxide by 0.07 to 0.21 eV in HfO₂ (four cases, averaging 3.5% of their mean size) and by 0.4 to 0.5 eV in SiO₂ (three, 23%). It moved two in amorphous Al₂O₃ by −0.1 and +0.7 eV, the second of which had rebuilt the small cell's glass, and two at an interface by up to 0.06 eV. A harder search, from other random starts, agreed within 0.02 eV in 22 of 23 sampled cases, and lowered one O vacancy in a glass by 1.4 eV (23%). Both used only PET-MAD. Further starts from another learned potential lowered 5 of 50 cases by over 0.1 eV, by a median of 0.4 eV (19%) and up to 4.8, and the method says whether this case had those. No search annealed, so a lower form can still be missed, above all in a glass.", "conventions": "A formation energy exchanges atoms with O₂ molecules. Edges and peaks count from the Fermi level, and the near atoms' places from the defect, with z rising through the oxide from interface 1 to 2. The barrier runs from the Fermi level to the oxide's conduction edge. The bands' shift fades towards a far electrode because the two are shorted. The barrier's shift follows that of the bands back to the nearer interface, and a positive one raises the electrode's effective work function.", "formation_energy_eV": {"HSE06": 1.49, "LAK": 1.68, "r²SCAN": 1.22, "PBEsol": 1.07}, "shift_of_that_barrier_eV": {"HSE06": -0.01, "LAK": -0.01, "r²SCAN": -0.01, "PBEsol": 0.0}, "agreement_of_the_functionals": {"formation_energy": "the same sign in all, with a spread of 0.61 eV, or 45% of its mean size", "shift_of_the_barrier": "within 0.02 eV of zero in all, with a spread of 0.01 eV"}, "relaxed_structure": {"r²SCAN": {"bonds_angstrom": {"O311": {"C54": 1.38, "Ta34": 2.06, "Ta64": 2.08, "Ta65": 2.09}}, "largest_move_of_a_host_atom_angstrom": {"within 5 Å": 0.4, "beyond": 0.07}, "near_atoms_angstrom": {"O311": [0.0, 0.0, 0.0], "C54": [0.65, 1.0, 0.69], "Ta34": [0.84, -1.81], "Ta64": [0.94, -1.78, 0.53], "Ta65": [-2.01, 0.28, 0.48], "C60": [-1.38, -2.03, 0.48], "C30": [0.88, -1.58, -1.76], "C31": [-1.82, 0.25, -1.79], "Ta42": [-1.42, -1.98, -1.7], "Ta86": [0.48, 0.83, 2.84], "Ta74": [2.8, 1.17, 0.56], "Ta57": [0.11, 3.06, 0.53], "C83": [-1.73, 0.27, 2.67], "C82": [0.88, -1.5, 2.73], "C70": [3.06, -1.08, 0.5], "C55": [-2.15, 2.47, 0.48], "C40": [2.68, 1.16, -1.74]}}}, "other_minima_without_the_electronic_search": {"r²SCAN": [{"eV_higher": 0.04, "bonded_to": "three Ta and one C"}, {"eV_higher": 0.07, "bonded_to": "three Ta and one C"}, {"eV_higher": 0.11, "bonded_to": "three Ta and one C"}, {"eV_higher": 0.22, "bonded_to": "three Ta and one C"}]}, "electrons": {"HSE06": {"oxide_edges_nearest_the_defect_in_the_clean_stack_eV": {"valence": -4.69}, "bader_charges": {"O311": -1.34, "C54": -0.78, "Ta34": 2.06, "Ta64": 2.07, "Ta65": 2.09}, "their_changes_from_the_clean_stack": {"C54": 1.23, "Ta34": 0.1, "Ta64": 0.03, "Ta65": 0.05}, "spin_on_the_near_atoms_muB": 0.0, "shift_of_the_oxide's_bands_eV_by_distance_from_that_interface": {"4 Å": 0.0, "7 Å": -0.01, "10 Å": 0.0, "12 Å": 0.0, "15 Å": 0.0}}, "LAK": {"oxide_edges_nearest_the_defect_in_the_clean_stack_eV": {"valence": -4.06}, "bader_charges": {"O311": -1.34, "C54": -0.84, "Ta34": 2.19, "Ta64": 2.2, "Ta65": 2.21}, "their_changes_from_the_clean_stack": {"C54": 1.32, "Ta34": 0.07, "Ta64": 0.0, "Ta65": 0.02}, "spin_on_the_near_atoms_muB": 0.0, "shift_of_the_oxide's_bands_eV_by_distance_from_that_interface": {"4 Å": -0.01, "7 Å": -0.01, "10 Å": 0.0, "12 Å": 0.0, "15 Å": 0.0}}, "r²SCAN": {"oxide_edges_nearest_the_defect_in_the_clean_stack_eV": {"valence": -3.9}, "bader_charges": {"O311": -1.32, "C54": -0.76, "Ta34": 2.04, "Ta64": 2.05, "Ta65": 2.06}, "their_changes_from_the_clean_stack": {"C54": 1.23, "Ta34": 0.09, "Ta64": 0.02, "Ta65": 0.04}, "spin_on_the_near_atoms_muB": 0.0, "shift_of_the_oxide's_bands_eV_by_distance_from_that_interface": {"4 Å": 0.0, "7 Å": 0.0, "10 Å": 0.0, "12 Å": 0.0, "15 Å": 0.0}}, "PBEsol": {"oxide_edges_nearest_the_defect_in_the_clean_stack_eV": {"valence": -3.45}, "bader_charges": {"O311": -1.26, "C54": -0.7, "Ta34": 1.9, "Ta64": 1.91, "Ta65": 1.92}, "their_changes_from_the_clean_stack": {"C54": 1.15, "Ta34": 0.09, "Ta64": 0.03, "Ta65": 0.04}, "spin_on_the_near_atoms_muB": 0.0, "shift_of_the_oxide's_bands_eV_by_distance_from_that_interface": {"4 Å": 0.0, "7 Å": 0.0, "10 Å": 0.0, "12 Å": 0.0, "15 Å": 0.0}}}, "run_times": ["survey of an interstitial's places with the learned potential PET-MAD (311 atoms): 122 s on 16 vCPUs (AMD EPYC).", "search of the defect's forms with the learned potential PET-MAD (311 atoms): 382 s on 16 vCPUs (AMD EPYC).", "relaxation with r²SCAN, 8 runs (310 to 311 atoms): 148 to 1,023 s each on 32 vCPUs (AMD EPYC, Intel Xeon).", "single point with r²SCAN, 4 runs (310 to 311 atoms): 524 to 1,516 s each on 32 vCPUs (AMD EPYC, Intel Xeon).", "relaxations with a learned potential, and not DFT (311 atoms): 9 s on one shared H100.", "single point with HSE06, 2 runs (310 to 311 atoms): 305 to 323 s each on one H200.", "single point with LAK, 2 runs (310 to 311 atoms): 1,358 to 2,068 s each on 32 vCPUs (AMD EPYC, Intel Xeon).", "single point with PBEsol, 2 runs (310 to 311 atoms): 994 to 1,355 s each on 32 vCPUs (AMD EPYC, Intel Xeon)."]}